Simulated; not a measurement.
{"material": "Li2PtSb", "space_group": "F-43m (216)", "method": "Plane-wave PAW DFT in our DFT code, on a perfect, fully ordered crystal, which may really be disordered, or stable only at another pressure or temperature. The main method, r²SCAN, relaxed it at 0 K within its space group, and searched its primitive cell for a lower electronic or magnetic state. Its Fermi surface is in r²SCAN, PBEsol, LAK (the meta-GGA of Lebeda, Aschebrock and Kümmel), HSE06 and r²SCAN with spin–orbit coupling, all from that structure and any moments, with no further search. Spin–orbit coupling is left out unless it's named. The interpolated bands were cut into sheets at a row of energies, for a thermal mean at 295 K, and Chambers's formula was summed over the electrons' semiclassical orbits on them, without magnetic breakdown. Except in any section on phonons, the scattering isn't calculated. Every state is assumed to have either the same mean free path λ or the same relaxation time, whose size then cancels from the weak-field Hall coefficient.", "definitions": "The Hall tensor R is that of E = (R B) × J, and is negative for electrons. Its mean is a third of its trace. The Hall density is 1/|eR|, from that mean, and counts the carriers only for a single round pocket. ρλ is the resistivity times an equal path, and its mean is that of the mean conductivity. The Hall mobility is the size of the mean R over the mean resistivity, so in an anisotropic metal it mixes directions. It's left out where the anisotropy is extreme, or puts it above the mobility for every choice of axes. The ballistic conductance is per area of the named plane. x lies along a, y in the plane of a and b, and z at right angles to both.", "tests": "Our tests, as shares of a Hall tensor's largest component (or of 0.5e-10 m³/C, if that is more), for assumed scattering: in the main method, finer meshes and sheets moved about 4,000 metals' tensors at 0 K by a median 0.3%, about one in 100 by over 10%, and the worst by 56%. Our own sum over the triangles stands in for the orbits where the usual sheets failed, where ρλ differs over tenfold between directions, or where the tensors at 0 and 295 K lie very far apart. In PBEsol, VASP with BoltzTraP2 repeated 131 cells of up to 8 atoms within a median 2.5% for equal paths and 5% for equal times, though a tenth were over about 20% off, and the worst 73%. The finer settings moved the mean transverse magnetoresistance at 100 T nm by a median 0.3% of itself and up to 20%, where it's over 0.001%. HSE06's k-mesh is twice as coarse as the others', and neither it nor the phonons' meshes were tested.", "lab_check": "Our Hall coefficients missed their lab check, which was fixed beforehand for equal paths. In 15 nonmagnetic compounds at room temperature, two of them silicides and none an aluminide, the main method's differed from the measured ones by a median 59%, with one sign wrong, and 5 of 14 elements' signs were wrong too. For equal times the compounds' differed by 57%, with no sign wrong. With the phonons' own scattering they differed by 39%, with no sign wrong, in the 14 that gave a value. Most of the measurements are of films or were read off figures, and three doubtful ones were left out. Other studies of three of our worst misses, which we looked for only afterwards, differ from those used by up to tenfold and lie nearer to ours, so these figures may overstate our errors up to twofold.", "series": ["Crystals in F-43m with 1+1 Li, 1 Sb and 1 X in the primitive cell: Hall coefficients", "Crystals in F-43m with 1+1 Li, 1 Pt and 1 X in the primitive cell: Hall coefficients"], "with_the_phonons'_scattering": {"method": "The linearised Boltzmann equation was solved at 295 K, at each functional's own 0 K lattice and without spin–orbit coupling, with harmonic phonons and their couplings from density-functional perturbation theory. It leaves out thermal expansion, anharmonicity, defects and all other scattering. The mean free path is ρλ over the resistivity, averaged over three axes.", "by_method": {"r²SCAN": {"Hall_coefficient_1e-10_m3_C": 2.41, "resistivity_uohm_cm": 16.5, "mean_free_path_nm": 7.05, "Hall_mobility_cm2_V_s": 15.0, "cell_lengths_A": [6.309, 6.309, 6.309]}, "PBEsol": {"Hall_coefficient_1e-10_m3_C": 2.31, "resistivity_uohm_cm": 16.0, "mean_free_path_nm": 7.17, "Hall_mobility_cm2_V_s": 14.0, "cell_lengths_A": [6.277, 6.277, 6.277]}, "RPBE": {"Hall_coefficient_1e-10_m3_C": 2.18, "resistivity_uohm_cm": 21.7, "mean_free_path_nm": 5.51, "Hall_mobility_cm2_V_s": 10.0, "cell_lengths_A": [6.416, 6.416, 6.416]}}, "the_resistivity's_lab_check": "This method missed its lab check. At room temperature the main method differed from the measured phonon-limited resistivities of 10 compounds by a factor of 1.6 on average (7 too low). Studies of one compound can differ by 70%. It differed from 16 less certain values, most of which include defects' resistance, by a factor of 1.9 on average (15 too low)."}, "Hall_coefficient_at_295_K_for_assumed_scattering_1e-10_m3_C": {"r²SCAN": {"equal_mean_free_paths": 2.54, "equal_relaxation_times": 2.27}, "PBEsol": {"equal_mean_free_paths": 2.45, "equal_relaxation_times": 2.18}, "LAK": {"equal_mean_free_paths": 2.57, "equal_relaxation_times": 2.32}, "HSE06": {"equal_mean_free_paths": 2.54, "equal_relaxation_times": 2.27}, "r²SCAN with spin–orbit coupling": {"equal_mean_free_paths": 2.8, "equal_relaxation_times": 2.54}}, "its_mean_for_equal_paths": {"sign": "All 5 methods with a value have it positive, though they share that assumption.", "range_across_methods_1e-10_m3_C": 0.35, "as_percent_of_their_mean_size": 14.0}, "from_that_mean": {"r²SCAN": {"sign": "as of holes", "Hall_density_1e22_per_cm3": 2.45, "Hall_density_per_atom": 0.385, "Hall_mobility_for_each_nm_of_path_cm2_V_s": 2.19}, "PBEsol": {"sign": "as of holes", "Hall_density_1e22_per_cm3": 2.55, "Hall_density_per_atom": 0.4, "Hall_mobility_for_each_nm_of_path_cm2_V_s": 2.11}, "LAK": {"sign": "as of holes", "Hall_density_1e22_per_cm3": 2.43, "Hall_density_per_atom": 0.381, "Hall_mobility_for_each_nm_of_path_cm2_V_s": 2.21}, "HSE06": {"sign": "as of holes", "Hall_density_1e22_per_cm3": 2.45, "Hall_density_per_atom": 0.385, "Hall_mobility_for_each_nm_of_path_cm2_V_s": 2.19}, "r²SCAN with spin–orbit coupling": {"sign": "as of holes", "Hall_density_1e22_per_cm3": 2.23, "Hall_density_per_atom": 0.35, "Hall_mobility_for_each_nm_of_path_cm2_V_s": 2.28}}, "by_band_in_r²SCAN_for_equal_paths": {"about": "The bands near the Fermi level, upwards in energy, but for those with next to no part. Two that a screw axis sticks together on a face of the zone count as one.", "bands": [{"percent_of_the_conductivity": 9.2, "part_of_the_mean_Hall_coefficient_1e-10_m3_C": 0.543}, {"percent_of_the_conductivity": 36.0, "part_of_the_mean_Hall_coefficient_1e-10_m3_C": 1.36}, {"percent_of_the_conductivity": 54.9, "part_of_the_mean_Hall_coefficient_1e-10_m3_C": 0.643}]}, "magnetoresistance": {"about": "The rise of the resistivity in a field, in % and to no finer than 0.001, for equal paths. It depends only on the field times the path. A mean is over fields and currents along x, y and z. These values have no lab check.", "transverse_mean": {"r²SCAN": {"100 T nm": 0.55, "1000 T nm": 18.0}, "PBEsol": {"100 T nm": 0.58, "1000 T nm": 19.0}, "LAK": {"100 T nm": 0.55, "1000 T nm": 18.0}, "HSE06": {"100 T nm": 0.53, "1000 T nm": 18.0}, "r²SCAN with spin–orbit coupling": {"100 T nm": 0.47, "1000 T nm": 18.0}}, "longitudinal_mean": {"r²SCAN": {"100 T nm": 0.57, "1000 T nm": 16.0}, "PBEsol": {"100 T nm": 0.61, "1000 T nm": 17.0}, "LAK": {"100 T nm": 0.55, "1000 T nm": 16.0}, "HSE06": {"100 T nm": 0.53, "1000 T nm": 16.0}, "r²SCAN with spin–orbit coupling": {"100 T nm": 0.41, "1000 T nm": 12.0}}}, "Fermi_surface": {"r²SCAN": {"rho_lambda_1e-16_ohm_m2": 11.6, "mean_speed_1e5_m_s": 9.09, "ballistic_conductance_1e15_S_m2": {"(001)": 0.631, "(110)": 0.638, "(111)": 0.662}}, "PBEsol": {"rho_lambda_1e-16_ohm_m2": 11.6, "mean_speed_1e5_m_s": 8.66, "ballistic_conductance_1e15_S_m2": {"(001)": 0.637, "(110)": 0.641, "(111)": 0.662}}, "LAK": {"rho_lambda_1e-16_ohm_m2": 11.7, "mean_speed_1e5_m_s": 9.36, "ballistic_conductance_1e15_S_m2": {"(001)": 0.63, "(110)": 0.637, "(111)": 0.662}}, "HSE06": {"rho_lambda_1e-16_ohm_m2": 11.6, "mean_speed_1e5_m_s": 10.3, "ballistic_conductance_1e15_S_m2": {"(001)": 0.631, "(110)": 0.638, "(111)": 0.664}}, "r²SCAN with spin–orbit coupling": {"rho_lambda_1e-16_ohm_m2": 12.3, "mean_speed_1e5_m_s": 8.77, "ballistic_conductance_1e15_S_m2": {"(001)": 0.587, "(110)": 0.605, "(111)": 0.633}}}, "at_0_K": {"Hall_coefficient_1e-10_m3_C": {"r²SCAN": {"equal_mean_free_paths": 2.53, "equal_relaxation_times": 2.27}}, "largest_change_of_a_component_with_finer_meshes_and_sheets_in_r²SCAN": {"equal_mean_free_paths": {"1e-10_m3_C": 0.002, "percent_of_the_largest_component": 0.1}, "equal_relaxation_times": {"1e-10_m3_C": 0.002, "percent_of_the_largest_component": 0.1}}}, "copper_calculated_likewise": {"Hall_coefficient_at_295_K_1e-10_m3_C": {"with_the_phonons'_scattering": {"r²SCAN": -0.399, "PBEsol": -0.389, "RPBE": -0.477}, "equal_mean_free_paths": {"r²SCAN": -0.357, "PBEsol": -0.358, "LAK": -0.35, "HSE06": -0.375}, "equal_relaxation_times": {"r²SCAN": -0.452, "PBEsol": -0.453, "LAK": -0.444, "HSE06": -0.472}}, "transverse_magnetoresistance_at_100_T_nm_percent": {"r²SCAN": 0.027, "PBEsol": 0.027, "LAK": 0.027, "HSE06": 0.028}}, "structure_in_r²SCAN": {"conventional_cell": {"lengths_A": [6.309, 6.309, 6.309], "angles_deg": [90.0, 90.0, 90.0]}, "primitive_vectors_A": [[0.0, 3.1545, 3.1545], [3.1545, 0.0, 3.1545], [3.1545, 3.1545, 0.0]], "fractional_sites": [["Li", 0.0, 0.0, 0.0], ["Li", 0.25, 0.25, 0.25], ["Pt", 0.5, 0.5, 0.5], ["Sb", 0.75, 0.75, 0.75]]}, "run_times": ["r²SCAN relaxation of the crystal, with a search for lower electronic states, in our DFT code (4 atoms): 104 s on 32 vCPUs (Intel Xeon).", "r²SCAN Fermi sheets at 295 K, with their orbits in a magnetic field, in our DFT code (4 atoms): 221 s on 16 vCPUs (Intel Xeon).", "r²SCAN Fermi sheets at 0 K, with their orbits in a magnetic field, in our DFT code, 2 runs (4 atoms): 10 to 25 s each on 16 vCPUs (AMD EPYC).", "PBEsol Fermi sheets at 295 K, with their orbits in a magnetic field, in our DFT code (4 atoms): 103 s on 16 vCPUs (Intel Xeon).", "LAK Fermi sheets at 295 K, with their orbits in a magnetic field, in our DFT code (4 atoms): 68 s on 16 vCPUs (AMD EPYC).", "HSE06 Fermi sheets at 295 K, with their orbits in a magnetic field, in our DFT code (4 atoms): 99 s on 16 vCPUs (Intel Xeon).", "r²SCAN with spin–orbit coupling Fermi sheets at 295 K, with their orbits in a magnetic field, in our DFT code (4 atoms): 56 s on 16 vCPUs (AMD EPYC).", "r²SCAN phonons and their Hall coefficient, in our DFT code (4 atoms): 490 s on 32 vCPUs (Intel Xeon).", "PBEsol relaxation of the crystal, with a search for lower electronic states, in our DFT code (4 atoms): 20 s on 32 vCPUs (Intel Xeon).", "PBEsol phonons and their Hall coefficient, in our DFT code (4 atoms): 302 s on 32 vCPUs (Intel Xeon).", "RPBE relaxation of the crystal, with a search for lower electronic states, in our DFT code (4 atoms): 22 s on 32 vCPUs (Intel Xeon).", "RPBE phonons and their Hall coefficient, in our DFT code (4 atoms): 145 s on 32 vCPUs (AMD EPYC)."]}